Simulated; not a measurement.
{"material": "amorphous SiO₂/largely crystalline HfO₂ with an oxide layer of 50% Al and 50% Ce, at 10.9×10¹⁴ cations/cm²", "family": "thinner and thicker dipole layers between amorphous silica and largely crystalline hafnia", "design": {"dopant": "Al", "codopant": "Ce", "share": 50, "cations": 12}, "added_cations_1e14_per_cm2": {"Al": 5.44, "Ce": 5.44}, "method": "Learned potentials made this structure. NEP89 quenched the two films, and PET-MAD relaxed them, and then, with every mass set to 25 u, melted the middle of the stack at 5000 K, held it at 3200 K for 4.5 ps, cooled it to 1400 K in 9 ps and then to 100 K, and relaxed it. r²SCAN at 500 eV (PAW, Γ point, dipole correction) then relaxed it for up to 12 steps, towards 0.12 eV/Å. Atoms tagged 0 stayed where the potentials put them, and those tagged 2 moved as one body. The undoped stacks' and crystalline oxides' values were calculated beforehand in the DFT code, with the same PAW files. A threshold shift is the vacuum step of a blank, which is the same stack with a layer of HfO₂, less this stack's. The blank's layer has as many cations as this one. What HSE06 adds to the blank is taken from a blank with eight. No cell was tested for whether bonds still join the silica to the hafnia.", "check_against_measurements": "At this dose the method failed its check. With La, Al and Y, mean shifts from the blank were 0.37 V off, where predicting no shift gives 0.29, though the three came out in the measured order. From the stack with no layer, which wasn't the check's zero, they were 0.20 V off. The measured values were interpolated or scaled from other doses, and the other elements and quantities are unchecked at this one. Measured with Al alone, in other stacks: +40 mV for each 10¹⁴/cm² (Suarez-Segovia et al., IEEE Electron Device Letters), and +0.12 V for 0.56 nm of its oxide (Zheng et al., IEEE Transactions on Electron Devices, 2022). No measured shift was compared for Ce.", "limits": "There is no silicon channel, gate metal or fixed charge, and the layer was put at the interface by hand. The potentials have no explicit long-range electrostatics. PET-MAD's energies favour large dipoles more than r²SCAN's do, so it probably exaggerates differences between layers. The slab's free faces can set its gap. The melt's height is fixed by an assumed volume for each oxide, which the added thickness mostly repeats.", "note": "This is one small glass. Its step scatters from glass to glass by 0.6 to 1.2 V, depending on the layer, so only the mean of many is a prediction. A state's shares are as the DFT code divides it among the atoms, and another division would give other shares.", "zero_of_the_shifts": "The blank only adds HfO₂ to HfO₂, which should shift nothing, yet its vacuum step lies 0.41 ± 0.05 V from that of the stack with no layer, for an unknown cause. So the zero of these shifts is unsure by about that much, and those from the blank were mostly more negative than the measured ones.", "threshold_shift_of_all_cells_V": {"mean": -0.475, "standard_error": 0.065, "cells": 122, "mean_from_the_stack_with_no_layer": -0.058}, "r2SCAN": {"vacuum_step_hafnia_less_silica_eV": -1.306, "slab_gap_eV": 1.377, "highest_filled_state_shares": {"Si": 0.0, "O": 0.93, "Hf": 0.01, "Al": 0.04, "Ce": 0.01}, "lowest_empty_state_shares": {"Si": 0.0, "O": 0.06, "Hf": 0.0, "Al": 0.0, "Ce": 0.93}, "threshold_shift_V": -0.147, "largest_force_left_eV_per_angstrom": 0.11, "dopants": {"Al": {"effective_coordination_number": 4.05, "oxygen_bond_angstrom": 1.772, "share_of_its_oxygens_on_Si": 0.3, "share_of_its_oxygens_on_Hf": 0.35}, "Ce": {"effective_coordination_number": 4.82, "oxygen_bond_angstrom": 2.187, "share_of_its_oxygens_on_Si": 0.18, "share_of_its_oxygens_on_Hf": 0.36}}, "Si_O_Si_bridges": 42, "oxygens_on_one_Si": 12, "O_O_bonds": 0}, "structure_from_the_learned_potentials": {"cell_angstrom": [10.5, 10.5, 30.0], "elements": "Si O Si O O O O O O Si O O Si O O O Si O O O Si O O O Si O O O O O Si O Si Si Si Si Si Si O O O O O Si Si O O O Si O O Si O Si Si O O Si O Si O O O O Si O O O O O Si O O O O Hf O O O O Hf O O Hf O Hf Hf O O O O O Hf O Hf O Hf O Hf Hf Hf O Hf O Hf O Hf O Hf O O Hf O O Hf O Hf O O O O O O Hf Hf Hf Hf O O O O Hf O O O O O O O O O Hf O O Al O O Ce O O O Ce O O O O O O O Al O O Ce Ce O O O Al Al Al O Ce O O Ce O Al", "tags": "110101100111101110000000111110101111000111001001001010011001101110010001122221121222121211112112111212122211222112112211121112211222222211112212111111111111111111111111111111111", "positions_angstrom": [[4.434, 2.01, 10.286], [5.357, 0.955, 11.13], [9.562, 9.841, 6.441], [9.532, 6.097, 12.438], [8.583, 8.67, 5.833], [1.38, 4.355, 12.047], [8.002, 2.041, 10.19], [3.155, 3.699, 7.997], [9.185, 4.072, 5.737], [4.118, 6.597, 10.793], [1.932, 9.823, 10.32], [0.775, 8.758, 12.598], [6.926, 7.777, 9.669], [2.905, 9.26, 7.729], [2.84, 7.54, 11.136], [7.558, 4.491, 11.979], [3.137, 10.04, 9.192], [1.441, 1.63, 7.432], [7.373, 2.01, 5.916], [2.531, 6.176, 7.446], [7.741, 3.559, 6.368], [5.068, 5.57, 7.726], [2.299, 7.861, 5.506], [6.284, 1.317, 8.188], [2.132, 8.891, 11.68], [1.232, 2.886, 9.744], [7.933, 6.774, 10.438], [1.908, 8.867, 15.017], [4.669, 7.553, 14.284], [8.574, 0.166, 7.458], [9.671, 7.551, 16.506], [7.752, 3.458, 8.023], [4.467, 9.16, 13.638], [6.936, 2.53, 9.103], [5.528, 6.271, 13.443], [5.576, 9.864, 10.981], [7.122, 0.737, 6.931], [2.515, 6.272, 5.829], [0.587, 4.054, 7.452], [9.099, 1.479, 13.146], [3.525, 1.142, 9.192], [3.467, 5.467, 9.849], [2.121, 0.061, 5.528], [1.067, 1.28, 5.863], [8.037, 6.061, 11.916], [4.037, 5.784, 5.352], [10.129, 0.573, 5.529], [4.417, 9.395, 9.93], [3.575, 5.255, 8.281], [0.416, 9.106, 6.953], [6.97, 6.813, 12.949], [7.108, 8.424, 6.532], [4.572, 10.154, 14.865], [5.492, 5.781, 6.166], [1.964, 9.177, 6.403], [6.927, 9.291, 10.31], [3.165, 9.543, 12.745], [1.657, 3.068, 8.168], [7.347, 8.009, 8.092], [1.78, 3.001, 11.325], [5.439, 7.136, 10.0], [6.373, 9.893, 6.373], [4.581, 5.952, 12.185], [1.073, 1.754, 12.115], [0.8, 8.041, 14.13], [0.985, 2.749, 5.154], [1.237, 5.369, 5.281], [5.518, 3.093, 9.717], [6.233, 7.219, 5.9], [6.572, 4.59, 5.84], [0.334, 4.105, 5.851], [9.33, 2.291, 15.955], [6.092, 1.538, 19.158], [2.363, 8.28, 23.025], [0.6, 3.346, 24.84], [4.112, 7.166, 23.312], [5.858, 5.76, 22.826], [9.992, 5.928, 16.395], [7.503, 0.482, 17.016], [7.616, 0.54, 24.777], [5.847, 0.215, 20.744], [4.108, 3.35, 24.839], [0.606, 0.538, 24.783], [4.106, 1.915, 23.314], [9.339, 1.594, 18.91], [0.612, 7.163, 23.319], [9.344, 5.506, 20.772], [7.604, 3.349, 24.836], [5.869, 7.022, 19.294], [0.66, 6.917, 21.208], [0.536, 1.705, 21.053], [9.236, 4.102, 19.24], [9.354, 4.499, 24.414], [1.237, 6.522, 13.948], [5.866, 5.56, 20.688], [2.35, 0.503, 22.829], [9.39, 0.273, 20.669], [7.782, 4.318, 15.82], [0.584, 3.053, 19.257], [2.354, 4.498, 24.414], [2.348, 0.395, 20.655], [5.856, 3.031, 23.019], [0.576, 8.216, 19.58], [4.104, 5.79, 24.78], [0.602, 1.913, 23.312], [4.118, 8.598, 24.84], [7.727, 8.113, 19.238], [9.451, 6.857, 19.32], [5.857, 4.5, 24.408], [7.612, 8.599, 24.838], [5.862, 8.283, 23.017], [4.143, 8.179, 19.307], [4.121, 4.392, 20.696], [9.355, 5.759, 22.833], [2.415, 5.514, 20.71], [5.65, 6.332, 16.648], [9.365, 9.751, 24.409], [9.366, 8.281, 23.025], [0.191, 0.228, 16.596], [2.279, 4.357, 18.865], [7.688, 1.647, 21.181], [0.617, 8.596, 24.846], [7.647, 6.899, 21.116], [7.632, 2.99, 19.652], [1.417, 5.754, 17.414], [7.607, 1.915, 23.308], [5.865, 9.748, 24.409], [2.859, 5.941, 16.229], [5.86, 9.472, 18.873], [5.859, 0.506, 22.826], [7.603, 5.792, 24.786], [7.612, 7.166, 23.313], [4.109, 0.54, 24.782], [2.353, 3.027, 23.028], [9.36, 0.506, 22.822], [2.348, 5.755, 22.83], [4.107, 1.612, 21.08], [2.255, 9.468, 19.082], [6.094, 4.178, 19.086], [7.581, 9.623, 20.777], [0.606, 5.788, 24.791], [2.363, 9.749, 24.414], [4.122, 9.611, 20.77], [9.354, 3.033, 23.02], [9.576, 4.151, 16.088], [2.281, 6.848, 19.128], [5.641, 4.935, 14.332], [7.764, 3.254, 13.685], [2.198, 1.697, 19.046], [0.636, 9.683, 21.022], [6.152, 2.022, 14.02], [2.23, 10.02, 16.767], [0.666, 4.389, 20.818], [8.304, 7.942, 17.243], [9.66, 9.683, 10.159], [0.469, 3.867, 17.279], [9.45, 9.408, 19.16], [2.303, 1.518, 15.244], [4.996, 3.468, 16.66], [5.991, 0.34, 17.756], [4.381, 0.903, 17.254], [7.572, 4.366, 21.123], [4.472, 1.889, 15.191], [9.711, 0.833, 10.836], [9.903, 8.189, 15.003], [3.4, 2.766, 11.27], [5.596, 9.205, 12.468], [9.15, 0.962, 17.157], [4.211, 7.066, 16.135], [6.097, 4.799, 16.094], [4.048, 6.913, 21.117], [0.326, 1.641, 14.397], [10.174, 4.01, 14.313], [3.813, 8.381, 17.246], [4.183, 2.97, 18.86], [0.588, 7.844, 17.411], [0.368, 5.246, 13.157]]}, "structure_after_r2SCAN": {"cell_angstrom": [10.5, 10.5, 30.0], "elements": "Si O Si O O O O O O Si O O Si O O O Si O O O Si O O O Si O O O O O Si O Si Si Si Si Si Si O O O O O Si Si O O O Si O O Si O Si Si O O Si O Si O O O O Si O O O O O Si O O O O Hf O O O O Hf O O Hf O Hf Hf O O O O O Hf O Hf O Hf O Hf Hf Hf O Hf O Hf O Hf O Hf O O Hf O O Hf O Hf O O O O O O Hf Hf Hf Hf O O O O Hf O O O O O O O O O Hf O O Al O O Ce O O O Ce O O O O O O O Al O O Ce Ce O O O Al Al Al O Ce O O Ce O Al", "tags": "110101100111101110000000111110101111000111001001001010011001101110010001122221121222121211112112111212122211222112112211121112211222222211112212111111111111111111111111111111111", "positions_angstrom": [[4.471, 2.067, 10.206], [5.388, 1.026, 11.068], [9.562, 9.841, 6.441], [9.612, 6.163, 12.369], [8.583, 8.67, 5.833], [1.455, 4.402, 11.932], [8.007, 2.034, 10.184], [3.155, 3.699, 7.997], [9.185, 4.072, 5.737], [4.173, 6.643, 10.74], [1.994, 9.923, 10.215], [0.873, 8.855, 12.442], [6.982, 7.844, 9.654], [2.905, 9.26, 7.729], [2.904, 7.611, 11.024], [7.634, 4.588, 11.81], [3.206, 10.111, 9.111], [1.441, 1.63, 7.432], [7.373, 2.01, 5.916], [2.531, 6.176, 7.446], [7.741, 3.559, 6.368], [5.068, 5.57, 7.726], [2.299, 7.861, 5.506], [6.284, 1.317, 8.188], [2.221, 8.98, 11.534], [1.229, 2.866, 9.729], [8.052, 6.875, 10.36], [2.089, 8.947, 14.8], [4.794, 7.67, 14.132], [8.574, 0.166, 7.458], [9.844, 7.695, 16.272], [7.752, 3.458, 8.023], [4.556, 9.264, 13.493], [6.955, 2.533, 9.097], [5.638, 6.358, 13.324], [5.648, 9.947, 10.88], [7.122, 0.737, 6.931], [2.515, 6.272, 5.829], [0.587, 4.054, 7.452], [9.201, 1.627, 13.025], [3.578, 1.211, 9.102], [3.511, 5.485, 9.844], [2.121, 0.061, 5.528], [1.067, 1.28, 5.863], [8.134, 6.144, 11.807], [4.037, 5.784, 5.352], [10.129, 0.573, 5.529], [4.499, 9.47, 9.826], [3.575, 5.255, 8.281], [0.416, 9.106, 6.953], [7.067, 6.907, 12.823], [7.108, 8.424, 6.532], [4.61, 10.302, 14.692], [5.492, 5.781, 6.166], [1.964, 9.177, 6.403], [7.006, 9.379, 10.23], [3.283, 9.645, 12.559], [1.657, 3.068, 8.168], [7.347, 8.009, 8.092], [1.834, 3.016, 11.27], [5.509, 7.194, 9.996], [6.373, 9.893, 6.373], [4.625, 6.006, 12.137], [1.182, 1.776, 12.094], [0.956, 8.131, 13.942], [0.985, 2.749, 5.154], [1.237, 5.369, 5.281], [5.55, 3.158, 9.668], [6.233, 7.219, 5.9], [6.572, 4.59, 5.84], [0.334, 4.105, 5.851], [9.466, 2.447, 15.813], [6.358, 1.77, 18.804], [2.62, 8.541, 22.681], [0.857, 3.608, 24.496], [4.369, 7.427, 22.968], [6.114, 6.021, 22.482], [10.158, 6.073, 16.192], [7.746, 0.546, 16.744], [7.873, 0.801, 24.433], [6.094, 0.47, 20.416], [4.365, 3.612, 24.495], [0.863, 0.799, 24.439], [4.362, 2.176, 22.97], [9.58, 1.809, 18.618], [0.869, 7.425, 22.975], [9.597, 5.736, 20.441], [7.86, 3.61, 24.492], [6.11, 7.26, 18.993], [0.919, 7.159, 20.874], [0.786, 1.949, 20.729], [9.492, 4.338, 18.892], [9.611, 4.76, 24.07], [1.388, 6.609, 13.764], [6.125, 5.789, 20.356], [2.607, 0.764, 22.485], [9.631, 0.51, 20.351], [7.951, 4.455, 15.698], [0.84, 3.264, 18.959], [2.611, 4.759, 24.07], [2.591, 0.613, 20.328], [6.112, 3.292, 22.675], [0.812, 8.447, 19.258], [4.361, 6.051, 24.436], [0.859, 2.174, 22.968], [4.375, 8.86, 24.496], [7.95, 8.355, 18.95], [9.692, 7.099, 19.02], [6.114, 4.761, 24.064], [7.868, 8.86, 24.494], [6.119, 8.544, 22.673], [4.381, 8.411, 19.036], [4.379, 4.644, 20.368], [9.612, 6.02, 22.489], [2.658, 5.75, 20.387], [5.839, 6.488, 16.443], [9.622, 10.012, 24.065], [9.622, 8.542, 22.681], [0.394, 0.376, 16.282], [2.522, 4.559, 18.572], [7.928, 1.901, 20.842], [0.873, 8.857, 24.502], [7.898, 7.145, 20.787], [7.882, 3.239, 19.312], [1.622, 5.929, 17.14], [7.864, 2.176, 22.964], [6.122, 10.009, 24.065], [3.06, 6.08, 15.962], [6.069, 9.704, 18.593], [6.116, 0.768, 22.482], [7.86, 6.053, 24.442], [7.868, 7.427, 22.969], [4.365, 0.801, 24.438], [2.61, 3.288, 22.684], [9.617, 0.767, 22.478], [2.605, 6.016, 22.486], [4.369, 1.873, 20.714], [2.505, 9.687, 18.765], [6.352, 4.422, 18.745], [7.827, 9.877, 20.46], [0.863, 6.049, 24.446], [2.62, 10.01, 24.07], [4.358, 9.863, 20.48], [9.611, 3.294, 22.676], [9.744, 4.298, 15.92], [2.506, 7.062, 18.801], [5.8, 5.013, 14.192], [7.937, 3.386, 13.524], [2.44, 1.906, 18.724], [0.88, 9.923, 20.692], [6.337, 2.112, 13.885], [2.522, 10.189, 16.467], [0.908, 4.628, 20.496], [8.479, 8.12, 16.975], [9.74, 9.688, 10.098], [0.728, 4.014, 16.971], [9.692, 9.658, 18.822], [2.49, 1.677, 15.07], [5.154, 3.628, 16.455], [6.216, 0.541, 17.445], [4.596, 1.082, 16.968], [7.829, 4.606, 20.787], [4.591, 2.106, 14.907], [9.755, 0.835, 10.783], [10.05, 8.308, 14.763], [3.449, 2.809, 11.208], [5.716, 9.3, 12.369], [9.37, 1.054, 16.946], [4.402, 7.202, 15.93], [6.283, 4.941, 15.949], [4.281, 7.16, 20.784], [0.444, 1.768, 14.298], [10.306, 4.11, 14.16], [4.041, 8.552, 16.983], [4.413, 3.178, 18.586], [0.782, 8.015, 17.118], [0.484, 5.338, 13.016]]}, "run_times": ["melt and quench of 2 cells with the learned potential PET-MAD, 64 runs (177 atoms): 2,208 to 4,843 s each on 4 vCPUs (AMD EPYC, Intel Xeon).", "r²SCAN relaxation, 127 runs (177 atoms): 506 to 12,526 s each on 16 vCPUs (AMD EPYC, Intel Xeon).", "HSE06 single point, 4 runs (177 atoms): 598 to 713 s each on 16 vCPUs (AMD EPYC).", "r²SCAN relaxation, with no result as it passed its time limit: 21,604 s on 16 vCPUs (AMD EPYC)."]}